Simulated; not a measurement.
{"formula": "Mg2ZnN2", "space_group": "I4/mmm", "property": "point defect", "of": {"defect": "Zn on N's site"}, "method": {"name": "HSE06 supercell at one k-point, with the atoms held where r²SCAN left them after a search in PBEsol, and corrected for its size", "program": "VASP 6.6.1, with our DFT code for the band gap and the permittivities, and pydefect 0.10.1 for the correction"}, "notes": ["Charges from +3 to −3 were calculated, in a supercell of 65 atoms whose images lie 10.0 Å apart. There, at one mean-value k-point, away from Γ, VASP relaxed 23 defect structures with PBEsol, and then, with r²SCAN, the best at each charge that the defect held. A relaxation stops, often at its first step in the second functional, once it is predicted to gain under 4 meV more in the first or 8 meV in the second, and that gain is counted. One that runs out of steps may have up to 50 meV left. The size correction (after Kumagai and Oba) uses a static permittivity of 11.7 to 12.7 by axis."], "caution": "Some of these results are doubtful; see the notes after them.", "structure": {"cell": {"a": 3.128, "c": 12.132}, "sites": [["Mg", "4e", 0, 0, 0.3277], ["Zn", "2a", 0, 0, 0], ["N", "4e", 0, 0, 0.1504]], "relaxed_in": "r²SCAN", "starting_structure": "a calculated one, made by putting other elements into a structure from the Materials Project or the Crystallography Open Database and relaxing it with the learned potential PET-OMat"}, "values": {"host_band_gap_eV": 1.33, "stable_charges": [3, 2, 1, 0], "further_charges_may_be_stable": true, "transition_levels": [{"charges": "+3/+2", "above_valence_band_eV": null, "below_conduction_band_eV": null}, {"charges": "+2/+1", "above_valence_band_eV": null, "below_conduction_band_eV": null}, {"charges": "+1/0", "above_valence_band_eV": null, "below_conduction_band_eV": null}]}, "ground_state": {"method": "r²SCAN", "program": "our DFT code", "energy_above_hull_meV_per_atom": 62, "magnetic_order": "none"}, "notes_on_the_results": {"notes": ["VASP then ran HSE06 on five of the defect's structures and on the perfect cell, with the atoms held. Those are the states that were stable in r²SCAN or might become so, and the hybrid hasn't tested any other charge. The valence-band top is the perfect cell's highest level, moved by r²SCAN's step from its k-point to the true top, and the gap of 1.3 eV is HSE06's by our DFT code.", "A carrier is widely spread in the hybrid. In so small a cell its exchange with itself and the size correction then make its level too deep, so that isn't settled.", "As the Fermi level rises through the gap, the defect's charge goes from +3 to +2, then +1, then 0. (+3/+2) isn't settled, and came out 0.68 eV above the valence-band top and 0.65 eV below the conduction-band bottom. (+2/+1) isn't settled, and came out 1.05 eV above the valence-band top and 0.28 eV below the conduction-band bottom. (+1/0) is shallow: no deeper state of its electron was found, and a hydrogen-like model with a calculated band mass of 0.42 free-electron masses binds it by roughly 0.038 eV. No negative state was found to be stable in the gap (though the crossing (+1/−1) lies only 0.19 eV inside the conduction band).", "Counting from the valence-band top, the study from r²SCAN's energies, in the same gap, has (+3/+2) at 0.72 eV; (+2/+1) at 1.04 eV; (+1/0) shallow, about 0.038 eV from the conduction-band bottom by a hydrogen-like model.", "At a charge of +1, it has 1 N at 2.02 Å, 1 Zn at 2.25 Å and 2 Mg at 2.39 to 2.46 Å, where N had 1 Zn at 1.82 Å and 5 Mg at 2.15 to 2.23 Å (of which 3 Mg are now 2.66 to 2.76 Å away), and lies 0.5 Å off the site, and one Zn atom has moved 0.9 Å off its site. At a charge of +2, with one unpaired electron, it has 2 N at 2.09 to 2.12 Å, 1 Zn at 2.23 Å and 1 Mg at 2.31 Å, where N had 1 Zn at 1.82 Å and 5 Mg at 2.15 to 2.23 Å (of which 4 Mg are now 2.63 to 3.03 Å away), and lies 0.8 Å off the site, and one Zn atom has moved 0.8 Å off its site. At a charge of +3, it has 2 N at 2.06 Å, 1 Zn at 2.19 Å and 1 Mg at 2.30 Å, where N had 1 Zn at 1.82 Å and 5 Mg at 2.15 to 2.23 Å (of which 4 Mg are now 2.67 to 3.07 Å away), and lies 0.8 Å off the site, and one Zn atom has moved 0.7 Å off its site.", "At a charge of +2 a carrier has a wide orbital, which in so small a cell gains up to 0.17 eV too much by exchange with itself, so it may be bound that much less.", "No charge more positive than +3 was calculated, though it may reach one, so a level may be missing. Only the nearest neighbours are listed, so longer bonds may be left out.", "The remaining notes are on the crystal's structure and ground state.", "The crystal lies 62 meV per atom above another structure of this formula, one from our own calculations in space group I4/mmm too but with its atoms arranged differently.", "At its size, the gap in r²SCAN is typically 20 to 40% too narrow, by our tests, and can be under half the real one."], "on_the_method": {"known_error": "This sort of defect wasn't checked systematically, but donors' levels deeper than 0.1 eV were 0.3 eV from measured ones on average, and anion vacancies' 0.5 eV."}}, "run_times": {"this_property": ["Our DFT code, r²SCAN single point (5 atoms, 144 k-points): 3 s on 4 vCPUs (Intel Xeon Platinum 8488C).", "Our DFT code, HSE06 single point with band energies (5 atoms, 243 k-points, bands at 2 k-points): 17 s on 16 vCPUs (Intel Xeon).", "Our DFT code, r²SCAN single point with band energies (5 atoms, 486 k-points, bands at 4 k-points): 3 s on 4 vCPUs (Intel Xeon 6975P-C).", "Our DFT code, r²SCAN DFPT Γ-point phonons, permittivity and Born charges with their ground state (5 atoms, 400 k-points, further k-points of its own for the field's response): 14 s on 16 vCPUs (AMD EPYC).", "pydefect, finite-size charge corrections, 31 runs: 1 to 4 s each on 4 vCPUs, summing to 71 s.", "Its runs, timed or not, include those on the perfect crystal, and the semilocal search for the defect's structures."]}}